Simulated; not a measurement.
{"title": "A matched pair for the selective deposition of Mo: Mo(CO)₆, with Hthd as the inhibitor, on Mo(110) and on Si₃N₄", "precursor": "Mo(CO)₆ [hexacarbonylmolybdenum]", "inhibitor": "Hthd [2,2,6,6-tetramethyl-3,5-heptanedione (enol)]", "co-reactant": "H₂ [hydrogen]", "series": ["Selective deposition: Mo(CO)₆ [hexacarbonylmolybdenum], after each inhibitor, on two surfaces. The first is bare Mo(110), and the second is amorphous Si₃N₄ with 4.3 NH₂ and 4.3 NH per nm²"], "method": "Plane-wave PAW DFT, on periodic slabs. Learned potentials quenched any glass and proposed the poses and paths, and r²SCAN+rVV10 refined the lowest, so it gives the structures, bond lengths and charges. The other functionals' energies are single points on those structures, with hybrids only where the slab has a gap. A lower pose or path may exist, and only a few sorts of first reaction were searched. On a layer those were up to three sorts at what is left of the surface, and one attack on the inhibitor.", "known_errors": "Such calculations failed our test of whether they predict a measured selectivity. A kinetic rule, which we fixed beforehand, turned their energies into a call of growth on one surface, on the other, or with no selectivity. It was right for 22 of 50 published cases (44%), where always saying “no selectivity” is right for 25. Of the 25 selective cases it got 6 and had 3 backwards, and it called 9 of the other 25 selective. Where all the functionals agreed it was right for 19 of 38. On 24 further cases it got 11, as does that same guess. This tests the slabs, the energies and that rule together, and says nothing of any one energy's accuracy. The simpler comparisons of rates that are given here weren't tested themselves, and neither they nor the methods' agreement should be read as a forecast of whether or where a film grows. Each surface is one small, ideal patch, which is taken to stay as it is. A rate is that of the most reactive site that was found, however scarce, so a face with few such sites can seem as reactive as one with many. Steps, grain boundaries, dirt, later reactions, the precursor's decomposition in the gas and the growth of nuclei are left out, so a ratio of first steps' rates isn't a film's selectivity. This method's transition states missed our check against measurements: r²SCAN+rVV10 put 18 of 19, mostly of small molecules on silicon and metals, lower against the gas than experiments do, and was off by 0.38 eV on average (76% of their mean size, or 3.7 decades in a rate at 250 °C), and rev-vdW-DF2 by 0.30 eV (59%). A second check judged r²SCAN+rVV10's mean errors by pass marks that we fixed beforehand. Its measurements are mostly of small molecules, and its desorptions mostly of weakly bound ones, near 200 K. The 55 free-energy barriers to desorption from metals were 22% off, mostly too high, which passes, but is no better than guessing one value for all (rev-vdW-DF2 was 30% off, mostly too low, and misses). Without Au and Ag r²SCAN+rVV10's error is 32%, which would miss. The 31 on bare oxides and graphite were 18% off, which passes (rev-vdW-DF2 was 29% off, and misses). The 20 prefactors of desorption were 1.5 decades off, mostly too high, which only just passes, but is no better than guessing one value for all. The 16 free-energy barriers to a first reaction on metals were 26% off, mostly too low, which misses (rev-vdW-DF2 was 26% off, mostly too low, and misses). The 14 free-energy barriers to a layer's decomposition on metals were 51% off, mostly too high, which misses, and is no better than guessing one value for all (rev-vdW-DF2 was 50% off, and misses). The worst was four times too high, in a perfect layer that left its fragments no free site, and 3 more layers gave no value. The 10 chances that a precursor reacts at a collision were 4.2 decades off, too high in 8, which misses, and is no better than guessing one value for all (rev-vdW-DF2 was 4.0 decades off, too high in 8, and misses). About half of those references are our estimates from the dose that saturates a face, whereas the calculation is for its best site. The 12 chances that H₂ or CH₄ reacts at a collision with a metal were 1.6 decades off, too high in 12, which passes (rev-vdW-DF2 was 1.0 decades off, too high in 10, and passes). The 43 full layers' densities were 27% off, which misses. On metals the outcome was right for 42 of 43 molecules that react on heating, and 18 of 27 that leave whole, which misses. Another 5 of its slowest cases hadn't ended. No rate was checked for a precursor of Mo, Ru or Hf, on a native oxide, or for any precursor on a layer. The Si₃N₄ slab isn't in its lowest form. The values here count from the slab as it was prepared, unless they say otherwise.", "definitions": "Energies are electronic ones, in eV, with no zero-point term. A binding energy, a top and a reaction energy count from the surface and the molecule apart, and are negative where they lie lower. A reaction's top is its highest saddle, or what stands in for one, and its products may lie higher still. Its barrier is that top above the whole molecule's bound state, as it's given. No barrier was searched between that state and the gas or a path's start, so the desorption barrier is taken as the binding's size. A reaction's values are those of the site where its path was followed, and its product may lie lower at another. A table of the fastest reaction's rates takes each method's own fastest at each temperature. But on a layer each reaction's way in from the gas was followed too, and gives the top where it's the harder step. A layer's loss counts from the intact layer, with any co-reactant apart. It's that of one of the better-held molecules, so a weaker one may go sooner, and the last ones later. A method that has no value for it is given r²SCAN+rVV10's in the fates. Those and the uptakes are a freshly dosed layer's, before any co-reactant. A star marks what is bound to the surface, and ·H a molecule or ligand that has taken up a hydrogen.", "rates": {"about": "Rates are by transition-state theory, from each named method's energies on r²SCAN+rVV10's structures, with a value for each temperature. The spread is the range of the methods' logarithms. rev-vdW-DF2 and optB88-vdW are close kin, so their agreement shows little. Gases are ideal, with their translation, rigid rotation, symmetry number and spin. Calculated vibrations are r²SCAN+rVV10's harmonic ones, of the whole molecule and of the surface's light atoms that it engages. A small imaginary one counts as real, and any under 50 cm⁻¹ is raised to that. Estimated vibrations come from a rule of ours, which turns a gas's rigid motions into soft vibrations and is fitted to calculated ones, so their prefactors are only typical ones. On 919 calculated states, most of them outside that fit, it misses the free energy's thermal part by 12% on average (about 13-fold in a rate at 280 °C), and by far more with bulky ligands, so it's shifted to match a like calculated state where there is one. For a bulky precursor that is bonded or reacting on an insulator's layer, that shift instead comes from fits of ours to how tightly its structure is held, made on about 4,000 calculated states. With each face left out in turn, they miss those states' thermal part by 5% on average (about threefold in a rate at 250 °C). They're less sure in the most crowded states, and at a top that is no saddle. On a conductor's layer the same fits are used, and are less sure, since they were made on insulators. They're corrected there by half of their mean miss on the clean face, for that precursor or else for others. Every site is taken to cover 0.2 nm², to match the calculated one, to ignore its neighbours and to trap each molecule that strikes it while it's empty. Desorption follows from that by detailed balance. “At once” marks a constant over kT/h, about 10¹³ s⁻¹, where this theory fails and no spread is given. A reaction's rate is how fast an unreacted site is converted for good, if that were its only reaction. A product can fall back until its by-product leaves, or until a further step uses it up, which is assumed to take a second. Only the time that a site spends unreacted is counted, unless a reaction's note says otherwise, so a rate can exceed that step's. A reaction with no barrier, whose product lies below the bound molecule, is taken straight from the gas, with no wait as that molecule, so its rate is an upper limit. A layer's group that leaves as a molecule counts as lost only once it's in the gas. An H atom that splits off an arriving molecule on a metal is assumed not to return. The rate includes the wait for a molecule, so it can't exceed the collisions, and methods that all reach that limit may still differ on the barrier. Tunnelling, other conformers and a weakly bound molecule's free gliding are left out, so the spread isn't the whole error. These are single steps on an ideal face, and not rates of growth.", "celsius": [150, 250, 350], "pressures_Pa": {"inhibitor": 100, "co-reactant": 100}}, "surfaces": {"Mo(110)": {"is": "bare Mo(110)", "work_function_eV": {"r²SCAN+rVV10": 4.74}}, "Si₃N₄": {"is": "amorphous Si₃N₄ with 4.3 NH₂ and 4.3 NH per nm²", "note": "This is one patch of 1.2 nm² of one glass, whose sites differ from each other and from other patches'. Its top has tetrahedra that share an edge, which may be unusually reactive.", "slab's_band_edges_from_the_vacuum_eV": {"r²SCAN+rVV10": {"highest_filled": -4.53, "lowest_empty": -0.76}, "HSE06-D3(BJ)": {"highest_filled": -5.15, "lowest_empty": -0.75}}}}, "precursor_on_the_clean_surfaces": {"Mo(110)": {"cell": "1.12 nm², 64 atoms before the gas, 3×3 k-points and 540 eV", "doubts": ["Some of these results are doubtful; see the notes after them."], "whole_molecule": {"held_by": "9 bonds between its C and the face's Mo, 4 bonds between its Mo and the face's Mo and 5 bonds between its O and the face's Mo", "shortest_distances_Å": {"its C to the face's Mo": 2.02, "its Mo to the face's Mo": 2.69, "its O to the face's Mo": 2.12}, "its_most_stretched_bond": "Mo–C, by 22%", "bader_charge_of_the_bound_molecule_e": -3.18, "binding_energy_eV": {"r²SCAN+rVV10": -5.35, "rev-vdW-DF2": -4.77, "optB88-vdW": -4.51, "spread": "0.84 eV (16%)"}, "vibrations": "calculated", "desorption": {"log10_prefactor_per_second_at_250_C": 20.0, "log10_rate_constant_per_second": {"r²SCAN+rVV10": [-44.3, -32.0, -23.7], "rev-vdW-DF2": [-37.4, -26.4, -19.0], "optB88-vdW": [-34.3, -23.9, -16.9], "spread": [8.1, 6.8]}}}, "fastest_reaction_by_r²SCAN+rVV10_at_250_C": {"equation": "Mo(CO)₆ → Mo(CO)₅* + CO*", "doubts": ["Some of these results are doubtful; see the notes after them."], "sort": "scission of its Mo–CO bond", "lengths_at_its_top_Å": {"Mo–C, parting": 2.7}, "bader_charge_of_the_gas's_atoms_at_its_end_e": -3.06, "reaction_energy_eV": {"r²SCAN+rVV10": -5.92, "rev-vdW-DF2": -5.3, "optB88-vdW": -5.03, "spread": "0.89 eV (15%)"}, "vibrations": "calculated", "log10_prefactor_per_second_at_250_C": 12.5, "notes_on_the_results": {"doubts": ["One of its bonds parts where no saddle was located, so its saddle is that of another stage.", "Its reaction energy is that of a lower form of the product, to which no way was calculated."]}}, "notes_on_the_results": {"doubts": ["The bound molecule has a bond far longer than in the gas (Mo–C, by 22%), so it's only loosely called whole."]}}, "Si₃N₄": {"whole_molecule": {"held_by": "1 hydrogen bond between its O and the face's H", "shortest_distances_Å": {"its O to the face's H": 2.25}, "bader_charge_of_the_bound_molecule_e": -0.04, "binding_energy_eV": {"r²SCAN+rVV10": -0.55, "rev-vdW-DF2": -0.41, "optB88-vdW": -0.62, "HSE06-D3(BJ)": -0.67, "ωB97M-V": -0.6, "spread": "0.26 eV (47%)"}, "vibrations": "calculated", "desorption": {"log10_prefactor_per_second_at_250_C": 16.8, "log10_rate_constant_per_second": {"r²SCAN+rVV10": [11.6, 12.6, "at once"], "rev-vdW-DF2": ["at once", "at once", "at once"], "optB88-vdW": [10.7, 11.9, 12.7], "HSE06-D3(BJ)": [10.1, 11.4, 12.3], "ωB97M-V": [10.9, 12.1, 12.8]}}}, "fastest_reaction_by_r²SCAN+rVV10_at_250_C": {"equation": "Mo(CO)₆ → Mo(CO)₅* + CO", "sort": "loss of its CO to the gas", "lengths_at_its_top_Å": {"Mo–C, parting": 2.66, "Mo–N, forming": 2.89}, "reaction_energy_with_the_by_product_in_the_gas_eV": {"r²SCAN+rVV10": -0.04, "rev-vdW-DF2": 0.04, "optB88-vdW": -0.15, "HSE06-D3(BJ)": -0.2, "ωB97M-V": -0.19, "spread": "0.24 eV"}, "desorption_barrier_of_the_by_product_eV": {"r²SCAN+rVV10": 0.32, "rev-vdW-DF2": 0.29, "optB88-vdW": 0.37, "HSE06-D3(BJ)": 0.35, "ωB97M-V": 0.32, "spread": "0.08 eV (25%)"}, "vibrations": "calculated", "log10_prefactor_per_second_at_250_C": 12.6}, "other_reactions": [{"equation": "Mo(CO)₆ → MoC₆O₆(NH₂)*, with what it took from the face in brackets", "doubts": ["Some of these results are doubtful; see the notes after them."], "r²SCAN+rVV10": {"reaction_energy_eV": -0.6}, "notes_on_the_results": {"doubts": ["Its reaction energy is that of a lower form of the product, to which no way was calculated."]}}]}}, "inhibitor_on_the_clean_surfaces": {"Mo(110)": {"cell": "1.54 nm², 88 atoms before the gas, 3×3 k-points and 540 eV", "whole_molecule": {"held_by": "4 bonds between its C and the face's Mo and 4 bonds between its O and the face's Mo", "shortest_distances_Å": {"its C to the face's Mo": 2.18, "its O to the face's Mo": 2.1}, "its_most_stretched_bond": "C–O, by 13%", "bader_charge_of_the_bound_molecule_e": -1.48, "binding_energy_eV": {"r²SCAN+rVV10": -3.16, "rev-vdW-DF2": -2.69, "optB88-vdW": -2.73, "spread": "0.47 eV (15%)"}, "vibrations": "calculated", "desorption": {"log10_prefactor_per_second_at_250_C": 19.8, "log10_rate_constant_per_second": {"r²SCAN+rVV10": [-18.2, -10.9, -6.0], "rev-vdW-DF2": [-12.7, -6.4, -2.3], "optB88-vdW": [-13.1, -6.8, -2.5], "spread": [5.5, 4.5]}}}, "fastest_reaction_by_r²SCAN+rVV10_at_250_C": {"equation": "Hthd → thd* + H*, by O–H scission", "sort": "scission of its O–H bond", "lengths_at_its_top_Å": {"O–H, parting": 1.21}, "bader_charge_of_the_gas's_atoms_at_its_end_e": -2.31, "reaction_energy_eV": {"r²SCAN+rVV10": -4.59, "rev-vdW-DF2": -4.02, "optB88-vdW": -4.03, "spread": "0.57 eV (12%)"}, "vibrations": "calculated", "log10_prefactor_per_second_at_250_C": 13.2}, "other_reactions": [{"equation": "Hthd → C₁₁H₁₉O₂* + H*, by C–H scission", "doubts": ["Some of these results are doubtful; see the notes after them."], "r²SCAN+rVV10": {"reaction_energy_eV": -3.47}, "notes_on_the_results": {"doubts": ["Its reaction energy is that of a lower form of the product, to which no way was calculated."]}}]}, "Si₃N₄": {"cell": "2.33 nm², 210 atoms before the gas, 1×1 k-points and 540 eV", "whole_molecule": {"held_by": "1 hydrogen bond between its O and the face's H", "shortest_distances_Å": {"its O to the face's H": 2.29}, "bader_charge_of_the_bound_molecule_e": 0.0, "binding_energy_eV": {"r²SCAN+rVV10": -0.86, "rev-vdW-DF2": -0.73, "optB88-vdW": -1.03, "HSE06-D3(BJ)": -0.88, "ωB97M-V": -0.98, "spread": "0.30 eV (35%)"}, "vibrations": "calculated", "desorption": {"log10_prefactor_per_second_at_250_C": 18.0, "log10_rate_constant_per_second": {"r²SCAN+rVV10": [9.2, 10.9, 12.0], "rev-vdW-DF2": [10.8, 12.2, 13.1], "optB88-vdW": [7.2, 9.2, 10.6], "HSE06-D3(BJ)": [8.9, 10.7, 11.8], "ωB97M-V": [7.7, 9.7, 11.0], "spread": [3.6, 3.0, 2.5]}}}, "fastest_reaction_by_r²SCAN+rVV10_at_250_C": {"equation": "NH₂* + Hthd → thd* + NH₃", "doubts": ["Some of these results are doubtful; see the notes after them."], "sort": "condensation of its O–H with the face's N–H group", "lengths_at_its_top_Å": {"O–H, parting": 3.07, "H–N, forming": 1.05, "Si–O, forming": 2.1}, "reaction_energy_with_the_by_product_in_the_gas_eV": {"r²SCAN+rVV10": -0.44, "rev-vdW-DF2": -0.34, "optB88-vdW": -0.61, "HSE06-D3(BJ)": -0.54, "ωB97M-V": -0.63, "spread": "0.29 eV (66%)"}, "vibrations": "calculated", "log10_prefactor_per_second_at_250_C": 11.7, "notes_on_the_results": {"doubts": ["Its saddle is that of one stage of the reaction, and wasn't joined to the reactants and the product, so a higher one may lie on the way."]}}, "other_reactions": [{"equation": "Hthd → thd* + H*, by O–H scission, opening one of the face's Si–N bonds", "r²SCAN+rVV10": {"reaction_energy_eV": -0.59}, "notes_on_the_results": {"doubts": ["At 250 °C its product mostly falls back."]}}]}}, "inhibitor_layers": {"Mo(110)": {"form": "a layer of C₁₁H₁₉O₂ from Hthd, held by C–Mo and O–Mo bonds (Hthd → C₁₁H₁₉O₂* + ½ H₂)", "molecules_in_the_cell": 2, "molecules_per_nm2": 1.3, "height_Å": 5.4, "bonds_to_the_face": {"C–Mo": {"for_each_molecule": 4.0, "mean_Å": 2.33}, "O–Mo": {"for_each_molecule": 5.0, "mean_Å": 2.19}}, "share_of_the_face_hidden_from_above": 0.71, "widest_opening_with_one_missing_Å": 6.6, "energy_of_adding_the_first_eV": {"r²SCAN+rVV10": -3.84, "rev-vdW-DF2": -3.44, "optB88-vdW": -3.49, "spread": "0.40 eV (10%)"}, "loss_by_H₂": {"equation": "C₁₁H₁₉O₂* + H₂ → Hthd + H*", "doubts": ["Some of these results are doubtful; see the notes after them."], "note": "In r²SCAN+rVV10 its top is crossed far faster than this, and the rate is set by the escape of what leaves.", "reaction_energy_with_the_by_product_adsorbed_eV": {"r²SCAN+rVV10": 0.11, "rev-vdW-DF2": 0.22, "optB88-vdW": 0.3, "spread": "0.19 eV (173%)"}, "reaction_energy_with_the_by_product_in_the_gas_eV": {"r²SCAN+rVV10": 3.0, "rev-vdW-DF2": 2.72, "optB88-vdW": 2.92, "spread": "0.28 eV (9%)"}, "vibrations": "calculated", "log10_rate_per_molecule_per_second": {"r²SCAN+rVV10": [-27.6, -19.7, -14.9], "rev-vdW-DF2": [-23.5, -17.0, -12.6], "optB88-vdW": [-25.9, -18.9, -14.2], "spread": [2.7, 2.3]}, "notes_on_the_results": {"doubts": ["One of its bonds parts where no saddle was located, so its saddle is that of another stage.", "This is of H₂'s binding. The bound molecule has a bond far longer than in the gas (H–H, by 23%), so it's only loosely called whole."]}}}, "Si₃N₄": {"form": "a layer of C₁₁H₁₉O₂ from Hthd, held by O–Si bonds, in place of some of the face's NH₂ (Hthd + NH₂* → C₁₁H₁₉O₂* + NH₃)", "molecules_in_the_cell": 2, "molecules_per_nm2": 1.7, "height_Å": 5.0, "bonds_to_the_face": {"O–Si": {"for_each_molecule": 1.0, "mean_Å": 1.68}}, "hydrogen_bonds": {"the face's N–H to its O": {"for_each_molecule": 2.0, "mean_Å": 2.08}}, "share_of_the_face_hidden_from_above": 0.9, "widest_opening_from_above_Å": 1.4, "widest_opening_with_one_missing_Å": 5.1, "face's_protons_left_in_the_cell": {"N–H": 11}, "energy_of_adding_the_first_eV": {"r²SCAN+rVV10": -0.5, "rev-vdW-DF2": -0.41, "optB88-vdW": -0.69, "HSE06-D3(BJ)": -0.6, "ωB97M-V": -0.7, "spread": "0.29 eV (58%)"}, "loss_by_heat": {"equation": "C₁₁H₁₉O₂* + H* → Hthd", "doubts": ["Some of these results are doubtful; see the notes after them."], "reaction_energy_with_the_by_product_in_the_gas_eV": {"r²SCAN+rVV10": 3.96, "rev-vdW-DF2": 3.6, "optB88-vdW": 4.15, "HSE06-D3(BJ)": 4.0, "ωB97M-V": 4.27, "spread": "0.67 eV (17%)"}, "vibrations": "calculated", "log10_rate_per_molecule_per_second": {"r²SCAN+rVV10": [-26.9, -18.2, -12.3], "rev-vdW-DF2": [-22.7, -9.4], "optB88-vdW": [-29.2, -20.0, -13.8], "HSE06-D3(BJ)": [-27.4, -18.5, -12.6], "ωB97M-V": [-30.6, -21.2]}, "notes_on_the_results": {"doubts": ["Its energy rises all the way to its products, with no transition state.", "On its path the molecule comes near its periodic image, so the values include that contact."]}}, "loss_by_H₂": {"equation": "C₁₁H₁₉O₂* + H₂ → Hthd + H*", "doubts": ["Some of these results are doubtful; see the notes after them."], "reaction_energy_with_the_by_product_in_the_gas_eV": {"r²SCAN+rVV10": 1.1, "rev-vdW-DF2": 0.99, "optB88-vdW": 1.49, "HSE06-D3(BJ)": 1.09, "ωB97M-V": 1.37, "spread": "0.50 eV (45%)"}, "vibrations": "calculated", "log10_rate_per_molecule_per_second": {"r²SCAN+rVV10": [-20.7, -16.2, -13.1], "rev-vdW-DF2": [-20.1, -15.7, -12.7], "optB88-vdW": [-21.0, -16.4, -13.3], "HSE06-D3(BJ)": [-20.7, -16.1, -13.0], "ωB97M-V": [-22.7, -17.8, -14.5], "spread": [2.6, 2.1, 1.8]}, "notes_on_the_results": {"doubts": ["On its path the molecule comes near its periodic image, so the values include that contact.", "This is of H₂'s binding. No bound state of the whole molecule was found."]}}, "notes_on_the_results": {"doubts": ["By r²SCAN+rVV10 this form wouldn't be taken up in 100 s at 100 Pa and then stay for a second, between 100 and 300 °C, so the layer may not form."]}}}, "precursor_on_a_full_layer": {"Mo(110)": {"cell": "1.54 nm², with 152 atoms in the slab and its layer, 2×2 k-points and a cutoff of 540 eV", "not_searched": ["No further reaction was searched, since in the learned potential the precursor reacts freely with the face itself."], "whole_molecule": {"held_by": "bonding of its O to the face's Mo", "shortest_distances_Å": {"its O to the face's Mo": 2.4}, "height_of_its_Mo_above_the_undisturbed_layer's_highest_heavy_atom_Å": 1.1, "bader_charge_of_the_bound_molecule_e": -0.2, "binding_energy_eV": {"r²SCAN+rVV10": -0.53, "rev-vdW-DF2": -0.34, "optB88-vdW": -0.59, "spread": "0.25 eV (47%)"}, "vibrations": "estimated", "desorption": {"log10_prefactor_per_second_at_250_C": 17.1, "log10_rate_constant_per_second": {"r²SCAN+rVV10": [11.1, 12.3, 13.0], "rev-vdW-DF2": ["at once", "at once", "at once"], "optB88-vdW": [10.5, 11.7, 12.6]}}}, "notes_on_the_results": {"doubts": ["The whole precursor binds more strongly once it has entered between the inhibitors, which is listed as a reaction."]}}, "Si₃N₄": {"note": "These take the layer as given, though r²SCAN+rVV10 doesn't show it to stay at 150 or 250 or 350 °C.", "whole_molecule": {"held_by": "no bond or hydrogen bond, going by distances", "shortest_distances_Å": {"its O to an inhibitor's H": 2.45}, "height_of_its_Mo_above_the_undisturbed_layer's_highest_heavy_atom_Å": 2.1, "bader_charge_of_the_bound_molecule_e": -0.03, "binding_energy_eV": {"r²SCAN+rVV10": -0.43, "rev-vdW-DF2": -0.35, "optB88-vdW": -0.59, "HSE06-D3(BJ)": -0.45, "ωB97M-V": -0.5, "spread": "0.24 eV (56%)"}, "vibrations": "estimated", "desorption": {"log10_rate_constant_per_second": {"r²SCAN+rVV10": [12.7, "at once", "at once"], "rev-vdW-DF2": ["at once", "at once", "at once"], "optB88-vdW": [10.7, 11.8, 12.5], "HSE06-D3(BJ)": [12.4, "at once", "at once"], "ωB97M-V": [11.8, 12.7, "at once"]}}}, "fastest_reaction_by_r²SCAN+rVV10_at_250_C": {"equation": "[C₁₁H₁₉O₂]* + Mo(CO)₆ → [C₁₁H₁₉O₂]Mo(CO)₅* + CO, where the inhibitor's group is in square brackets", "doubts": ["Its by-product was started where a simple model of dispersion holds it well, so it may bind more strongly elsewhere on the surface."], "sort": "an attack at a lone pair of the inhibitor's O", "lengths_at_its_top_Å": {"Mo–C, parting": 2.78, "Mo–O, forming": 2.73}, "reaction_energy_with_the_by_product_in_the_gas_eV": {"r²SCAN+rVV10": 1.2, "rev-vdW-DF2": 1.28, "optB88-vdW": 1.09, "HSE06-D3(BJ)": 1.21, "ωB97M-V": 1.08, "spread": "0.20 eV (17%)"}, "desorption_barrier_of_the_by_product_eV": {"r²SCAN+rVV10": 0.16, "rev-vdW-DF2": 0.15, "HSE06-D3(BJ)": 0.16, "ωB97M-V": 0.16}, "vibrations": "estimated", "log10_prefactor_per_second_at_250_C": 12.7}}}, "precursor_on_a_layer_with_one_molecule_missing": {"Mo(110)": {"cell": "1.54 nm², with 120 atoms in the slab and its layer, 2×2 k-points and a cutoff of 540 eV", "doubts": ["Some of these results are doubtful; see the notes after them."], "not_searched": ["No further reaction was searched, since in the learned potential the precursor reacts freely with the face itself."], "whole_molecule": {"held_by": "bonding of its C to the face's Mo, bonding of its Mo to the face's Mo and bonding of its O to the face's Mo", "shortest_distances_Å": {"its C to the face's Mo": 2.02}, "height_of_its_Mo_above_the_undisturbed_layer's_highest_heavy_atom_Å": -2.1, "bader_charge_of_the_bound_molecule_e": -3.71, "binding_energy_eV": {"r²SCAN+rVV10": -5.4, "rev-vdW-DF2": -4.74, "optB88-vdW": -4.5, "spread": "0.90 eV (17%)"}, "vibrations": "estimated", "desorption": {"log10_prefactor_per_second_at_250_C": 20.0, "log10_rate_constant_per_second": {"r²SCAN+rVV10": [-43.7, -31.5, -23.3], "rev-vdW-DF2": [-35.9, -25.2, -17.9], "optB88-vdW": [-33.1, -22.9, -16.0], "spread": [10.6, 8.6, 7.3]}}}, "fastest_reaction_by_r²SCAN+rVV10_at_250_C": {"equation": "Mo(CO)₆ → its products* (Mo–C parted)", "doubts": ["Some of these results are doubtful; see the notes after them."], "sort": "the reaction of a pose as DFT relaxed it", "reaction_energy_eV": {"r²SCAN+rVV10": -5.52, "rev-vdW-DF2": -4.87, "optB88-vdW": -4.66, "spread": "0.86 eV (16%)"}, "vibrations": "estimated", "notes_on_the_results": {"doubts": ["No barrier was found on the path to its product, so its rate is an upper limit.", "That nothing hinders its way from the gas is the learned potential's finding alone."]}}, "notes_on_the_results": {"doubts": ["It counts as whole here, but has taken so much charge from the surface that it has all but reacted."]}}, "Si₃N₄": {"note": "These take the layer as given, though r²SCAN+rVV10 doesn't show it to stay at 150 or 250 or 350 °C.", "whole_molecule": {"held_by": "hydrogen bonding of its O to the face's H", "shortest_distances_Å": {"its O to the face's H": 2.24}, "height_of_its_Mo_above_the_undisturbed_layer's_highest_heavy_atom_Å": -0.9, "bader_charge_of_the_bound_molecule_e": -0.04, "binding_energy_eV": {"r²SCAN+rVV10": -0.66, "rev-vdW-DF2": -0.51, "optB88-vdW": -0.84, "HSE06-D3(BJ)": -0.75, "ωB97M-V": -0.74, "spread": "0.33 eV (50%)"}, "vibrations": "estimated", "desorption": {"log10_prefactor_per_second_at_250_C": 16.4, "log10_rate_constant_per_second": {"r²SCAN+rVV10": [9.9, 11.2, 12.0], "rev-vdW-DF2": [11.6, 12.6, "at once"], "optB88-vdW": [7.7, 9.4, 10.5], "HSE06-D3(BJ)": [8.8, 10.3, 11.2], "ωB97M-V": [8.9, 10.4, 11.3], "spread": [3.9, 3.2, null]}}}, "fastest_reaction_by_r²SCAN+rVV10_at_250_C": {"equation": "Mo(CO)₆ → Mo(CO)₅* + CO", "sort": "loss of its CO to the gas", "lengths_at_its_top_Å": {"Mo–C, parting": 2.92, "Mo–N, forming": 2.92}, "reaction_energy_with_the_by_product_in_the_gas_eV": {"r²SCAN+rVV10": 0.37, "rev-vdW-DF2": 0.53, "optB88-vdW": 0.22, "ωB97M-V": 0.2}, "desorption_barrier_of_the_by_product_eV": {"r²SCAN+rVV10": 0.12, "rev-vdW-DF2": 0.11, "optB88-vdW": 0.16, "HSE06-D3(BJ)": 0.13, "ωB97M-V": 0.12, "spread": "0.05 eV (42%)"}, "vibrations": "calculated and estimated", "log10_prefactor_per_second_at_250_C": 12.2, "notes_on_the_results": {"doubts": ["The search met a form of the layer that lies 0.19 eV below the one that it was given, and its energies count from that."]}}, "other_reactions": [{"equation": "Mo(CO)₆ → MoC₆O₆(NH₂)*, with what it took from the face in brackets", "r²SCAN+rVV10": {"reaction_energy_eV": -0.55}, "notes_on_the_results": {"doubts": ["The search met a form of the layer that lies 0.19 eV below the one that it was given, and its energies count from that."]}}, {"equation": "[C₁₁H₁₉O₂]* + Mo(CO)₆ → [C₁₁H₁₉O₂]Mo(CO)₅* + CO, where the inhibitor's group is in square brackets", "r²SCAN+rVV10": {"reaction_energy_with_the_by_product_in_the_gas_eV": 0.73}, "notes_on_the_results": {"doubts": ["The search met a form of the layer that lies 0.19 eV below the one that it was given, and its energies count from that."]}}], "notes_on_the_results": {"doubts": ["The search met a form of the layer that lies 0.19 eV below the one that it was given, and its energies count from that."]}}}, "comparison": {"about": "These are calculated steps on ideal slabs, and no forecast of whether or where a film grows, even where the methods agree. A rule that we built on such steps called 22 of 50 published cases of selective deposition rightly (44%), where always saying “no selectivity” gets 25. What follows comes from the same states as the rates above. The precursor's uptake is how often an empty site gains it for at least a second. Where the bound molecule stays that long, every collision is assumed to count, less any that a calculated saddle before that state turns back. Otherwise it's the collisions times the chance of its likeliest reaction that leaves its central atom there. It has a range where a product can fall back or carry that atom off, or where the whole molecule, if it ignored its neighbours, would fill most sites but leaves within a second, as the further step that uses that state up takes a second or no time. Where r²SCAN+rVV10 has a by-product leave within that second, its calculated exit is the further step, and gives no range. By our own criterion the inhibitor stays where a lone molecule takes the layer's form within 100 s at 100 Pa, and then can't return to the gas within a second. A form that loses an H to a metal, or an acidic one to a bare metallic nitride's N or a metal's adsorbed O (whose hop to the metal is assumed), stays instead unless it's over 0.2 eV uphill in free energy, with that H adsorbed or gone as H₂ at 0.1 Pa, and always where we lack the H's energy. The layer is then taken to be complete, unless heat removes one of its molecules, or takes one over the top of a scission on a metal (other than a β hydrogen's), within a second, which may only thin it, and the precursor then has no rate. Nor has it where a form that wouldn't last crosses such a top, or loses one of two fragments other than H, sooner than it returns to the gas. Otherwise, where no form stays the surface is taken to be clean, though a few molecules may still break there, and where only another form does, whose layer wasn't calculated, the precursor has no rate. A layer is full by our own cut-off on what a further molecule gains, and a missing molecule's site is as it was before the inhibitor came. Further bonds, cross-links and reactions of a molecule's leftover ligands are left out, and only a few sorts of loss were searched. A form that has given off a by-product is assumed not to return, though on a hydroxylated oxide it might, by taking a neighbouring OH's proton.", "the_inhibitor's_fate": {"Mo(110)": {"note": "These leave out its decomposition, which has no calculated rate.", "r²SCAN+rVV10": ["stays unless it decomposes", "stays unless it decomposes", "stays unless it decomposes"], "rev-vdW-DF2": ["stays unless it decomposes", "stays unless it decomposes", "stays unless it decomposes"], "optB88-vdW": ["stays unless it decomposes", "stays unless it decomposes", "stays unless it decomposes"]}, "Si₃N₄": {"r²SCAN+rVV10": ["reacts too slowly to stay", "reacts too slowly to stay", "reacts too slowly to stay"], "rev-vdW-DF2": ["reacts too slowly to stay", "reacts too slowly to stay", "reacts too slowly to stay"], "HSE06-D3(BJ)": ["reacts too slowly to stay", "reacts too slowly to stay", "reacts too slowly to stay"], "ωB97M-V": ["reacts too slowly to stay", "reacts too slowly to stay", "reacts too slowly to stay"]}}, "log10_of_the_precursor's_uptake_on_Mo(110)_over_that_on_Si₃N₄": {"without the inhibitor": {"r²SCAN+rVV10": [11.8, 10.3, 9.3], "rev-vdW-DF2": [13.2, 11.5, 10.3], "optB88-vdW": [10.4, 9.2, 8.4], "spread": [2.8, 2.3, 1.9]}}, "at_250_C": {"without the inhibitor": "By r²SCAN+rVV10, on Mo(110) the precursor binds by 5.4 eV and stays, and is assumed to be taken up at every collision, which is an upper limit, as any barrier on its way in is left out. On Mo(110) its bound state already has a bond far longer than in the gas, and so is partly reacted. On Si₃N₄ the precursor is taken up by reacting (Mo(CO)₆ → Mo(CO)₅* + CO), at about 10^-6 s⁻¹. Its calculated uptake is at least tenfold faster on Mo(110) by all 3 methods."}}, "run_times": {"about": "Measured hours of all the calculations that this pair draws on, most of which other records share. A card is a GPU.", "programs": ["dft", "dft", "PET-MAD-S 1.6.0", "dft-python", "simple-dftd3 1.7"], "r²SCAN+rVV10": {"core_hours": 2337.22}, "rev-vdW-DF2": {"core_hours": 180.53}, "optB88-vdW": {"core_hours": 173.71}, "HSE06-D3(BJ)": {"core_hours": 68.38, "card_hours": 0.09}, "ωB97M-V": {"core_hours": 246.46, "card_hours": 0.2}, "searches, and other runs": {"core_hours": 851.61, "card_hours": 0.29}}}